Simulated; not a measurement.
{"formula": "K2NaHoCl6", "space_group": "P2_1/c", "property": "band gap", "method": {"name": "HSE06, without phonons or spin–orbit coupling", "program": "our DFT code"}, "notes": ["Real 4f levels can lie within the gap, and absorb light below it.", "Coordinates of k are in the reciprocal axes of the conventional cell.", "The remaining notes are on the crystal's structure and ground state.", "Ho is calculated as trivalent, with its 4f electrons held in the core, so their moment and levels are left out. Its PAW file is pslibrary's, regenerated with an added f projector that was set by agreement with VASP."], "caution": "The crystal's structure or ground state is in some doubt; see the notes after the results.", "structure": {"cell": {"a": 7.079, "b": 7.51, "c": 12.379, "beta": 124.17}, "sites": [["K", "4e", 0.2231, 0.0758, 0.7491], ["Na", "2a", 0, 0, 0], ["Ho", "2d", 0.5, 0, 0.5], ["Cl", "4e", 0.1491, 0.1892, 0.4505], ["Cl", "4e", 0.2649, 0.7059, 0.4488], ["Cl", "4e", 0.3561, 0.0258, 0.255]], "relaxed_in": "r²SCAN+rVV10", "starting_structure": "a calculated one from the Alexandria database"}, "values": {"band_gap_eV": 7.03, "gap_type": "direct", "valence_top_at": "zone-boundary point k = (0.5, 0, 0)", "conduction_bottom_at": "zone-boundary point k = (0.5, 0, 0)", "least_direct_gap_eV": 7.03}, "ground_state": {"method": "r²SCAN+rVV10", "program": "our DFT code", "energy_above_hull_meV_per_atom": 9, "band_gap_eV": 6.12, "magnetic_order_without_4f_moments": "none"}, "notes_on_the_results": {"notes": ["The valence bands are as high at Γ, to within 0.01 eV.", "The remaining notes are on the crystal's structure and ground state.", "Learned potentials relaxed some other structures of this formula and put them higher, and DFT didn't calculate them, so one may still be lower."], "on_the_method": {"known_error": "In our tests on 19 halides to which it gave over 6 eV, HSE06 was 2 eV narrower than the measured gap on average."}}, "run_times": {"this_property": ["Our DFT code, HSE06 single point with band energies (20 atoms, 12 k-points, bands at 6 k-points): 2.6 min on 16 vCPUs (Intel Xeon)."]}}